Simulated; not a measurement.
{"formula": "Ni2Ga", "space_group": "P6_3/mmc", "property": "surface energy and work function", "of": {"face": "(1 1 -2 0)", "termination": "Ni2Ga, with Ni2Ga at 2.00 Å beneath it as cut"}, "method": {"name": "r²SCAN on a slab", "program": "dft", "known_error": "In our r²SCAN tests, work functions were 0.2 eV too low on average and up to 0.7 (37 faces of 16 crystals), and five elements' mean surface energies within 21% of measurement; compounds' are untested."}, "notes": ["The slab has no spin, so any moment that Ni would take up at the face is left out.", "The surface stress is rough: in our test on one face of a metal, it went from 0.8 to 1.9 N/m with the mesh and the thickness.", "The cut breaks 34.9 Ni–Ga (2.31 to 2.62 Å) and 23.3 Ni–Ni (2.62 Å) bonds per nm², for the two new faces together.", "The slab is bare and stoichiometric. A learned potential (PET-OMat) chose its cut and starting positions, from which r²SCAN relaxed it, with its middle held. A reconstruction may have been missed, and no other thickness was tried.", "The remaining notes are on the crystal's structure and ground state.", "A real form can lie above another if it is made at high pressure or temperature. DFT can also misrank two forms, as r²SCAN puts rutile above anatase, and hcp Co above bcc."], "values": {"surface_energy_J_per_m2": 1.82, "work_function_eV": 4.91, "tensile_surface_stress_averaged_over_directions_N_per_m": 4.0, "outer_atoms_move_out_from_slab_middle_A": {"Ni": {"least": -0.15, "greatest": 0.01}, "Ga": 0.15}}, "structure": {"cell": {"a": 3.998, "c": 4.962}, "sites": [["Ni", "2a", 0, 0, 0], ["Ni", "2c", "1/3", "2/3", 0.25], ["Ga", "2d", "1/3", "2/3", 0.75]], "relaxed_in": "r²SCAN", "starting_structure": "a calculated one from the Materials Project", "slab": {"atoms": 36, "thickness_A": 12.0, "surface_cell": {"a": 4.96, "b": 6.93, "gamma": 90.0}}}, "ground_state": {"method": "r²SCAN", "program": "dft", "energy_above_hull_meV_per_atom": 32, "magnetic_order": "none"}, "notes_on_the_results": {"notes": ["The remaining notes are on the crystal's structure and ground state.", "The crystal lies 32 meV per atom above another structure of this formula, one built by analogy with a form of Pt₂Ga, in space group Pmma."]}, "run_times": {"this_property": ["The learned potential PET-OMat, first guess at the structure, which DFT may not use (6 atoms): 10 s on 4 vCPUs (AMD EPYC).", "The learned potential PET-OMat, screening and relaxations of candidate slabs, 3 runs (at most 112 atoms): from 44 s (1 face) to 4.8 min (13 faces) on 16 vCPUs (AMD EPYC), summing to 6.7 min.", "r²SCAN relaxation in a fixed cell, 2 runs (cell with vacuum): 66 s (18 atoms, 100 k-points, 5 steps) and 2.6 min (36 atoms, 48 k-points, 4 steps) on 4 vCPUs (Intel Xeon 6975P-C).", "r²SCAN relaxation in a fixed cell (36 atoms, 60 k-points, cell with vacuum, 5 steps): 87 s on 16 vCPUs (AMD EPYC).", "r²SCAN single point, 2 runs: 21 s (12 atoms, 1,463 k-points) and 39 s (36 atoms, 88 k-points, cell with vacuum) on 16 vCPUs (AMD EPYC).", "r²SCAN single point, 5 runs: from 8 s (6 atoms, 14×14×14 k-mesh) to 2.2 min (36 atoms, 112 k-points, cell with vacuum) on 4 vCPUs, summing to 5.0 min.", "r²SCAN relaxation in a fixed cell, 2 runs (cell with vacuum, 4 steps): 20 s (24 atoms, 80 k-points) and 87 s (48 atoms, 40 k-points) on 16 vCPUs (Intel Xeon).", "r²SCAN single point, 2 runs (cell with vacuum): 26 s (24 atoms, 154 k-points) and 94 s (48 atoms, 77 k-points) on 16 vCPUs (Intel Xeon).", "r²SCAN single point (6 atoms, 2,926 k-points): 69 s on 4 vCPUs (Intel Xeon).", "Together these used 4.1 vCPU-hours.", "These runs were for 5 cuts of its faces together."]}}